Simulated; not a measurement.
{"film": "amorphous Zn₂SiO₄", "guest": "Sc", "charge": "+3", "method": "Plane-wave PAW DFT in our DFT code, at Γ, in fixed periodic cells with one added atom of the guest. Many starts were proposed by a learned potential, and r²SCAN found every structure here, with a cutoff of 330 eV, coarse grids and a held total spin. Energies are single points at those structures, with a free spin and the program's search for lower electronic states, in r²SCAN, r²SCAN+rVV10 and PBEsol at 570 eV, and in HSE06 and DD-PBE0 at 510 eV. (The cutoffs are smooth, and the program's warnings quote their upper ends, 10% higher.) Another method may prefer another site, spin or path than r²SCAN's. DD-PBE0 is PBE0 with 1/ε∞ of exact exchange, here 0.32. A full shell with a wide gap was tested for a magnetic state only in r²SCAN. There is no spin–orbit coupling, and no thermal or zero-point term. A cell's highest filled and lowest empty Kohn–Sham levels are given where they lie at the guest, shifted for its images, which can put them outside the gap.", "cells": "The film is modelled by 5 periodic cells, with no surface, which were chosen from 8 for a low energy and a wide gap. They were quenched from the melt, with springs to keep hot anions from pairing: 5 by the learned potential NEP89, under 1 GPa, at a median of about 8 K/ps. The learned potential PET-MAD-S 1.6 then annealed each briefly and kept whichever of 320 or more local disturbances lowered it, and r²SCAN+rVV10 relaxed it to zero stress. This record uses 2 of them.", "check_against_measurements": "This film and charge haven't been checked. In the method's main check, which it missed, singly charged ions' barriers in SiO₂ and As₂Se₃ were about a quarter too low. Six looser comparisons were from 56% too low to 31% too high, and four disputed or doubtful measurements were missed by factors of 2 to 9.", "known_errors": "Cells' barriers scatter by a median 21% of their mean. A missed chain leaves a barrier too high, and a missed site too low. Searched twice as hard from another seed, 11 barriers under 2.8 eV moved by a mean of 7% (37% at worst). Higher ones are usually too high: 11 moved by a mean of 12% (39% at worst), mostly downwards. The RPA, at r²SCAN's structures, differed from 113 full shells' barriers by a mean of 4%, and VASP's r²SCAN from 14 barriers by 1%. In cells four times as large, 9 barriers at charge +1 moved by a mean of 1.4%, and 3 other saddles weren't found again. Real films have rarer and deeper traps, and other defects, than a few small cells do.", "film_alone": {"atoms_in_a_cell": {"O": 64, "Si": 16, "Zn": 32}, "density_g_per_cm3": 4.56, "r²SCAN_permittivity_at_Γ_as_a_median_of_three_cells": {"static": 9.92, "optical": 3.15}, "gap_at_Γ_eV": {"r²SCAN": 2.85, "r²SCAN+rVV10": 2.79, "PBEsol": 2.27, "HSE06": 4.15, "DD-PBE0": 5.62}}, "definitions": "A cell's barrier is the highest top on the lowest chain of hops found that takes the guest from its lowest site to a site at least 10 Å away, and counts from the lowest site. The search, in r²SCAN, pulled the guest from the low sites in many directions, ran elastic bands between some of them, converged the saddles that mattered, and relaxed to both sides of each. The other methods were run only at the first site and r²SCAN's one or two highest tops, so they can miss their own highest. It's that atom's own barrier, with no field and no other defect. The charge is the whole cell's, and the barrier has no correction for its images. The film's strain energy is that of its atoms as they stand, with the guest taken away, over the untouched film. Its lasting change compares the last site with the first, each emptied and relaxed. Two of the film's atoms count as bonded up to 0.33 Å over their covalent radii's sum, unless both are Si, Ge, B or P and they share two or more N, O or C neighbours. A bond is listed as broken or made only if their distance also changes by over 0.5 Å, and a metal's contacts with metals, Si or Ge aren't listed.", "this_charge's_mean_energy_over_the_stablest_at_mid-gap_eV": {"r²SCAN": 0.0, "HSE06": 0.0}, "methods_spread_percent_of_r²SCAN's": 14, "methods_agree_on_the_cells'_order": true, "rates": {"about": "log₁₀ of the rate a second of such a move, from each method's mean barrier, with an assumed prefactor of 10¹³ a second, no field, and the film and the charge unchanged. An error of 0.2 eV is 1.5 powers of ten at 400 °C.", "100 °C": {"r²SCAN": -31.4, "r²SCAN+rVV10": -31.4, "PBEsol": -28.2, "HSE06": -33.2, "DD-PBE0": -34.4, "r²SCAN's_slowest_and_fastest_cells": [-34.3, -28.4]}, "400 °C": {"r²SCAN": -11.6, "r²SCAN+rVV10": -11.6, "PBEsol": -9.8, "HSE06": -12.6, "DD-PBE0": -13.3, "r²SCAN's_slowest_and_fastest_cells": [-13.2, -10.0]}}, "by_cell": {"cell 1": {"search": "5 paths that a learned potential proposed, 256 pulls and 5 bands met 163 sites and 35 converged saddles, in 12,679 force calls, of which the last 5,024 gained little or nothing.", "r²SCAN": {"lowest_site": {"film's_bonds_changed": {"broken": {"Zn–O": 13}, "made": {"Zn–O": 12}}, "neighbours_Å": "O 2.06, O 2.07, O 2.08, O 2.10, O 2.11, O 2.20", "guest's_Bader_charge_e": 2.17, "cell's_moment_μB": 0, "film's_strain_energy_eV": 5.85, "atoms_within_3.6_Å_of_the_guest_xyz": "O 1.03 -0.64 -1.66; O -0.66 -1.92 0.44; O -0.12 2.04 -0.36; O 1.40 0.59 1.45; O -1.77 -0.17 -1.14; O -1.08 0.60 1.82; Si 0.29 1.07 2.56; Zn -2.78 -1.31 0.07; Si -2.13 0.94 -2.25; Zn 1.02 0.85 -2.96; Si 2.35 -1.59 -1.61; Si 0.99 2.98 -1.04; O 3.12 -1.09 -0.26; Si -0.91 -2.70 1.86; Zn -1.89 2.86 0.15; O 2.17 2.06 -1.69; Zn -1.07 -3.04 -1.22; O -0.82 1.20 -3.20"}, "highest_top": {"distance_from_the_lowest_site_Å": 1.9, "film's_bonds_changed_since_then": {"broken": {"Zn–O": 6}, "made": {"Zn–O": 8}}, "neighbours_Å": "O 1.97, O 1.99, O 2.01, O 2.06, O 2.27", "guest's_Bader_charge_e": 2.12, "cell's_moment_μB": 0, "film's_strain_energy_eV": 7.97, "atoms_within_3.6_Å_of_the_guest_xyz": "O 1.89 0.41 -0.41; O -1.59 1.02 0.62; O 0.16 -0.76 1.85; O -0.47 -1.52 -1.31; O -0.18 1.87 -1.28; Si -1.63 2.22 -0.49; Zn -0.84 -2.82 0.45; Zn -2.31 -0.35 1.86; Zn 1.76 2.11 -1.54; Si 3.12 -0.66 -0.30; O 0.74 2.87 1.32; O -2.48 -1.95 0.80; Si -0.55 -1.48 -2.97; Zn 2.83 1.53 1.37; O -0.17 -0.02 -3.52; Si -0.17 -1.59 3.21; O 2.78 -2.17 -0.69"}, "hops": [{"top_eV": 0.43, "top_is": "the highest point of a pull or a band, as no saddle converged", "neighbours_at_the_top_Å": "O 2.02, O 2.06, O 2.07, O 2.13, O 2.19, O 2.58, O 2.66", "next_site_eV": 0.03, "neighbours_there_Å": "O 2.04, O 2.06, O 2.06, O 2.08, O 2.10, O 2.32", "guest_moves_Å": 0.1, "film's_largest_move_Å": 0.5}, {"top_eV": 3.07, "neighbours_at_the_top_Å": "O 1.97, O 1.99, O 2.01, O 2.06, O 2.27", "next_site_eV": 1.34, "neighbours_there_Å": "O 1.98, O 2.00, O 2.05, O 2.07, O 2.25", "guest_moves_Å": 2.9, "film's_largest_move_Å": 3.4, "lesser_sites_passed": 3}, {"top_eV": 2.86, "neighbours_at_the_top_Å": "O 2.01, O 2.09, O 2.09, O 2.09, O 2.21", "next_site_eV": 1.39, "neighbours_there_Å": "O 2.06, O 2.10, O 2.12, O 2.13, O 2.16, O 2.26", "guest_moves_Å": 3.3, "film's_largest_move_Å": 3.5, "lesser_sites_passed": 4}, {"top_eV": 2.31, "top_is": "the highest point of a pull or a band, as no saddle converged", "neighbours_at_the_top_Å": "O 2.03, O 2.04, O 2.06, O 2.10, O 2.34, O 2.69", "next_site_eV": 0.07, "neighbours_there_Å": "O 2.05, O 2.09, O 2.13, O 2.17, O 2.19, O 2.29", "guest_moves_Å": 0.1, "film's_largest_move_Å": 1.8, "lesser_sites_passed": 1}, {"top_eV": 3.07, "neighbours_at_the_top_Å": "O 1.87, O 2.01, O 2.16, O 2.23, O 2.57, Zn 2.73, O 2.91", "next_site_eV": 2.49, "neighbours_there_Å": "O 1.95, O 2.08, O 2.08, O 2.10, O 2.15", "guest_moves_Å": 4.3, "film's_largest_move_Å": 1.3, "lesser_sites_passed": 3}, {"top_eV": 2.94, "neighbours_at_the_top_Å": "O 1.99, O 2.03, O 2.06, O 2.20, O 2.28, O 2.29", "next_site_eV": 2.17, "neighbours_there_Å": "O 1.97, O 1.99, O 2.05, O 2.06, O 2.19, O 2.81", "guest_moves_Å": 2.4, "film's_largest_move_Å": 1.6, "lesser_sites_passed": 1}], "film's_bonds_changed_at_the_end": {"broken": {"Zn–O": 24}, "made": {"Zn–O": 27}}, "lasting_change_in_the_film_eV": -0.61}}, "cell 2": {"search": "15 paths that a learned potential proposed, 755 pulls and 20 bands met 514 sites and 97 converged saddles, in 46,079 force calls, of which the last 4,194 gained little or nothing. It had gone on from a lower site that was found after it first ended.", "r²SCAN": {"lowest_site": {"film's_bonds_changed": {"broken": {"Zn–O": 33}, "made": {"Zn–O": 28}}, "neighbours_Å": "O 2.01, O 2.04, O 2.06, O 2.11, O 2.15, O 2.25", "guest's_Bader_charge_e": 2.16, "cell's_moment_μB": 0, "film's_strain_energy_eV": 5.36, "atoms_within_3.6_Å_of_the_guest_xyz": "O 0.51 -0.30 -1.92; O 1.75 0.76 0.71; O 0.77 -1.82 0.59; O -0.74 1.97 0.07; O -2.02 -0.72 0.14; O -0.67 -0.01 2.15; Si -2.21 -0.46 1.75; Zn 0.55 -1.55 2.58; Si 0.19 3.13 -0.60; Zn -1.13 -0.32 -3.02; Si 2.27 0.83 2.27; Si 0.47 -3.33 0.15; Si 1.90 -0.37 -2.78; O 0.62 2.74 -2.12; Zn -2.40 2.35 1.06; Zn 3.53 0.10 -0.12"}, "highest_top": {"distance_from_the_lowest_site_Å": 9.5, "film's_bonds_changed_since_then": {"broken": {"Zn–O": 17}, "made": {"Zn–O": 15}}, "neighbours_Å": "O 1.94, O 2.05, O 2.11, O 2.22, O 2.37, O 2.90", "guest's_Bader_charge_e": 2.16, "cell's_moment_μB": 0, "film's_strain_energy_eV": 6.23, "atoms_within_3.6_Å_of_the_guest_xyz": "O 0.17 -1.77 0.75; O 0.49 1.72 -1.00; O -0.26 1.11 1.77; O 1.01 -0.47 -1.92; O -1.59 -0.90 -1.51; Si 0.76 1.02 -2.44; O 2.71 -0.10 1.03; Zn 1.63 0.84 2.33; O -3.07 0.03 1.02; Zn -2.22 0.92 -2.17; Si 0.79 -3.20 0.25; Zn -2.97 -1.51 -0.05; Zn 0.45 -2.17 2.73; Si -0.94 2.58 2.20; O -2.44 2.39 -0.90"}, "hops": [{"top_eV": 1.97, "neighbours_at_the_top_Å": "O 1.97, O 2.01, O 2.07, O 2.28, O 2.41, O 2.93", "next_site_eV": 1.06, "neighbours_there_Å": "O 1.97, O 2.05, O 2.10, O 2.11, O 2.13, O 2.87", "guest_moves_Å": 2.0, "film's_largest_move_Å": 1.8}, {"top_eV": 3.3, "top_is": "the highest point of a pull or a band, as no saddle converged", "neighbours_at_the_top_Å": "O 1.95, O 2.00, O 2.06, O 2.13, O 2.33, O 2.77", "next_site_eV": 0.64, "neighbours_there_Å": "O 2.03, O 2.03, O 2.05, O 2.07, O 2.20", "guest_moves_Å": 2.0, "film's_largest_move_Å": 3.2, "lesser_sites_passed": 1}, {"neighbours_at_the_top_Å": "O 1.97, O 2.02, O 2.10, O 2.21, O 2.24, O 2.96", "next_site_eV": 1.91, "neighbours_there_Å": "O 2.06, O 2.07, O 2.08, O 2.10, O 2.19", "guest_moves_Å": 3.2, "film's_largest_move_Å": 2.5, "lesser_sites_passed": 4}, {"top_eV": 3.45, "neighbours_at_the_top_Å": "O 2.04, O 2.16, O 2.20, O 2.29, O 2.39, O 2.51, O 2.79", "next_site_eV": 1.64, "neighbours_there_Å": "O 2.04, O 2.04, O 2.12, O 2.13, O 2.15", "guest_moves_Å": 0.2, "film's_largest_move_Å": 1.6, "lesser_sites_passed": 2}, {"top_eV": 3.38, "neighbours_at_the_top_Å": "O 1.92, O 2.01, O 2.13, O 2.29, O 2.33", "next_site_eV": 0.55, "neighbours_there_Å": "O 2.04, O 2.08, O 2.09, O 2.19, O 2.33, O 2.41", "guest_moves_Å": 1.3, "film's_largest_move_Å": 2.8, "lesser_sites_passed": 7}, {"neighbours_at_the_top_Å": "O 1.94, O 2.05, O 2.11, O 2.22, O 2.37, O 2.90", "next_site_eV": 1.77, "neighbours_there_Å": "O 1.96, O 2.07, O 2.10, O 2.14, O 2.19", "guest_moves_Å": 4.8, "film's_largest_move_Å": 2.8, "lesser_sites_passed": 6}], "film's_bonds_changed_at_the_end": {"broken": {"Zn–O": 18}, "made": {"Zn–O": 19}}, "lasting_change_in_the_film_eV": 0.28}}}, "doubts": ["Some of these results are doubtful; see the notes after them."], "notes_on_the_results": {"doubts": ["In the single step over the highest top in cell 1, one of the film's atoms moves 2.1 Å, and the guest only 0.3 Å. That may be what frees the guest, or a lower chain may avoid it."]}, "run_times": ["further relaxations at one charge, in r²SCAN at the searches' cutoff, in our DFT code, 2 runs (113 atoms): 80 to 85 s each on one H100.", "a stretch of the search for hops, in r²SCAN at the searches' cutoff, in our DFT code, 7 runs (113 atoms): 307 to 2,692 s each on one H100.", "searches for saddles and their ends with a learned potential, and not DFT, 6 runs (113 atoms): 363 to 754 s each on one shared H100.", "saddles from proposed paths, in r²SCAN at the searches' cutoff, in our DFT code, 3 runs (113 atoms): 72 to 246 s each on one H100.", "single points in r²SCAN, with the search for lower states, in our DFT code, 9 runs (112 to 113 atoms): 111 to 746 s each on 8 vCPUs (AMD EPYC 9755).", "single points in r²SCAN, then r²SCAN+rVV10, then PBEsol, with the search for lower states, in our DFT code, 6 runs (113 atoms): 111 to 179 s each on 8 vCPUs (AMD EPYC 9755).", "single points in HSE06, then DD-PBE0, with the search for lower states, in our DFT code, 6 runs (113 atoms): 16 to 33 s each on one H100.", "relaxations of the film with the guest taken out, in r²SCAN at the searches' cutoff, in our DFT code, 3 runs (112 atoms): 426 to 501 s each on 4 vCPUs (AMD EPYC 9755)."]}